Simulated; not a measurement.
{"formula": "Mg6AlO8", "space_group": "Fm-3m", "property": "optical response and colour of a metal", "method": {"name": "r²SCAN", "program": "dft", "known_error": "In our tests on 21 metals, its reflectance near 633 nm missed the measured one by 4 percentage points in the median, but by 19 to 28 in copper, TiN and AuAl₂, and in an earlier test by 38 in VN."}, "notes": ["The spectrum is that of independent particles, without local fields or spin–orbit coupling. The free electrons' damping isn't calculated, but taken as 0.1 eV. The transitions between bands are smeared by 0.1 eV, and their lifetimes, which would smooth peaks and dips, are left out.", "A reflectance is a flat surface's at normal incidence, and the colour is that of its mirror reflection in daylight. They and ε are means over polarisations. The film is free-standing and has that mean ε, and the sunlight is AM1.5G. The sphere is far smaller than the wavelength, and a value for a range is a mean over photon energy. The dip is the lowest clear local minimum from 390 to 750 nm, and its place is only rough.", "These are the figures of the magnetic order that is given, and can change much with that order. The plasma energy and colour can be far off if the moments are false.", "The lowest plasmon is taken as the first energy at which ε₁ rises through zero with an ε₂ under 2, or under 5 if that zero is sharp. The strongest peak of energy loss can lie far higher.", "The remaining notes are on the crystal's structure and ground state.", "Without a U, r²SCAN can turn an insulating oxide or halide with moments into a metal.", "r²SCAN can give a metal moments that are too large, or that the real one lacks, and can choose the wrong order."], "caution": "The crystal's structure or ground state is in some doubt; see the notes after the results.", "structure": {"cell": {"a": 8.354}, "sites": [["Mg", "24d", 0, 0.25, 0.25], ["Al", "4a", 0, 0, 0], ["O", "8c", 0.25, 0.25, 0.25], ["O", "24e", 0.2283, 0, 0]], "relaxed_in": "r²SCAN", "starting_structure": "a calculated one from the Alexandria database"}, "values": {"unscreened_plasma_energy_of_free_electrons_eV": 1.45, "lowest_plasmon_eV": 1.62, "interband_onset_eV": null, "width_of_clear_window_above_plasmon_eV": 7.23, "reflectance_percent": {"450 nm": 2, "550 nm": 1, "633 nm": 2, "650 nm": 2}, "permittivity_at_633_nm": {"ε1": 0.88, "ε2": 0.49}, "dip_in_reflectance": {"wavelength_nm": 570, "reflectance_percent": 1}, "interband_ε2": {"0.5 eV": 12, "0.75 eV": 9.1, "1 eV": 3.9, "1.25 eV": 0.53, "1.5 eV": 0.93, "2 eV": 0.44, "3 eV": 0.11, "5 eV": 0.0}, "colour_CIELAB": {"L*": 10, "a*": 8, "b*": -9, "C*": 12}, "sunlight_absorbed_by_an_opaque_piece_percent": 74, "daylight_through_a_10_nm_film_percent": 96, "absorption_of_a_small_sphere_in_water_um2_per_um3": {"400 to 700 nm": 3.1, "700 to 1350 nm": 26}, "mean_interband_ε2_from_800_to_2500_nm": 4.7}, "ground_state": {"method": "r²SCAN", "program": "dft", "energy_above_hull_meV_per_atom": 111, "magnetic_order": "ferromagnetic", "kind_of_order_is_decided_in_this_method": false}, "notes_on_the_results": {"notes": ["With the transitions between bands, the lowest plasmon lies at 1.62 eV, where the mean ε₁ rises through zero and ε₂, with the free electrons' part, is 0.64.", "Up to 8 eV, the mean ε₂ of the transitions between bands has a local peak of 0.23 at 4.0 eV. It is already over 1 at 0.3 eV, the lowest energy that is looked at, so no onset is given. But it falls under 1 higher up. Counting only energies below 5 eV, it stays there longest from 1.48 eV, and that stretch ends at 8.86 eV. It stays under 1 from the plasmon up to 8.86 eV, which is a clear window of 7.23 eV.", "Between 0.5 and 5 eV, a small sphere of it in water absorbs with its most prominent peak at 1.18 eV, where its cross-section for each volume is 107 μm² per μm³ and ε is −3.2 + 1.1i. The sphere's plasmon needs ε₁ near −3.5 and a small ε₂.", "The remaining notes are on the crystal's structure and ground state.", "The magnetic order is undecided, since no order with opposed spins was tried.", "The ground state's Fermi level lies about 0.2 eV below a gap of about 6.0 eV, with 1 hole between them for every 15 atoms."]}, "run_times": {"this_property": ["r²SCAN single point with independent-particle optics (15 atoms, 9×9×9 k-mesh, 50 empty bands, spin-polarised): 14 min on 4 vCPUs (AMD EPYC)."]}}